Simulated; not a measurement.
{"step": "Ir(acac)(CO)2* + H* → Ir(CO)2* + Hacac*", "abbreviations": {"Hacac": "acetylacetone (enol), C5H8O2", "acac": "acetylacetonate, C5H7O2"}, "face": "IrSi(011)", "about": "Part of a network of reactions for the thermal atomic layer deposition of IrSi on itself. The slab was cut from the crystal at rev-vdW-DF2's lattice (a = 5.556, b = 3.295, c = 6.265 Å), and is 7.4 Å thick, with its lowest 50% of atoms held and Si outermost. In rev-vdW-DF2 it had the lowest surface energy, by only 1 to 3%, of 38 endings of 9 low-index faces that aren't polar, each in its smallest cell, at chemical potentials midway between those of the film's equilibria with its two neighbouring solids. In rev-vdW-DF2's tests of this slab with Cl, CO and an adatom, a finer k-mesh than the energies' moved an energy of adsorption by up to 0.03 eV (1.6%), and more held layers by 0.07 eV (4.1%), where the percentages are of those energies' mean size.", "method": "Plane-wave PAW DFT in our DFT code. rev-vdW-DF2 made the structures and vibrations, from starts that learned potentials proposed, and r²SCAN+rVV10, optB88-vdW and RPBE are single points on those structures. optB88-vdW is close kin to rev-vdW-DF2, so their agreement shows little, and RPBE has no dispersion, so it binds large fragments too weakly. A star marks what is adsorbed. Each fragment is alone in its cell on a clean face, where a film that grows is crowded and rough. Energies are electronic, with no zero-point energy unless they say so. The slab is Ir48Si48, with its lowest 48 atoms held, in a cell of 1.57 nm² by 27.5 Å, with a dipole correction. Its k-mesh is 2×2 shifted for structures and 2×2 shifted for energies, which are extrapolated from a Gaussian smearing of 0.2 eV. Each energy had a search for lower electronic states. rev-vdW-DF2's also tested for a magnet, and the other methods have spin only where it found one. Wavenumbers are with the slab held still, so by the reduced mass the stretch of a bond to one of its atoms is too low, by up to about half where that atom is much the lighter. Reactants and products are each at their lowest found, and apart, from runs that aren't among those timed here. For a metal complex that any cycle doses, a whole silane, H2, O2, O3 and N2O, that is only among the forms in which it lands from the gas. Atoms count as bonded within 1.22 times the sum of their covalent radii plus 0.1 Å, and hollows of different stacking aren't told apart.", "search": "The learned potential PET-MAD began 32 scans, and refined the lowest, which it also tried at 24 other places. Another learned potential climbed from 32 copies of the lowest tops. DFT tried 1 of the lowest paths, and a lower one may exist. Moves between sites and conformers are taken to be faster than the step. One calculator jumped between all these structures, which is the likely cause of any warning on its trajectory's energy.", "known_errors": ["Against 15 barriers of small molecules on Ru, Rh, Ir and NiAl, derived from measurements (three are those of functionals that match molecular beams, one of them RPBE), the mean absolute error was 0.41 eV (46% of the mean size) in rev-vdW-DF2, 0.50 (55%) in r²SCAN+rVV10, 0.35 (39%) in optB88-vdW and 0.16 (18%) in RPBE. On average rev-vdW-DF2 put the 7 from the gas 0.56 eV (77%) too low, the 5 splittings on the surface 0.29 eV (31%) too low and the 3 recombinations 0.28 eV (22%) too high. In rev-vdW-DF2, 29 differences between them of over 0.2 eV (0.87 on average) were 58% off, and 86% had the right sign. So rev-vdW-DF2 missed our pass mark (0.2 eV and 25%, with differences under 50% off and 85% right in sign). RPBE met it. Trends between faces are barely tested. No measured case had a halogen, a precursor or a large ligand, or was on Mo or a silicide.", "In all 26 whole reactions that were checked against tabulated enthalpies (of metal halides, carbonyls and RuO₄), all four methods put the way from the gaseous precursor to the film too far uphill, by a mean 1.6 to 1.9 eV a molecule (47% to 57% of the mean size). Their spread doesn't show this error, and how it's shared among the steps is unknown.", "A random 162 steps were searched again on PET-MAD alone, about three times as hard and from another seed. In rev-vdW-DF2 its top was over 0.1 eV lower (about 14% of a typical barrier) in 24, and that much higher in 11. Only 10 of the lower ones were converged saddles that lead to the products, and those were at most 0.5 eV lower.", "As a test of the program alone, VASP made r²SCAN+rVV10 single points on the same structures for 1099 steps of smaller fragments without spin. Its barriers differed from our DFT code's by a mean 0.004 eV (0.6% of their mean size), and by at most 0.03."], "outcome": "On the lowest proposed path DFT couldn't converge this step's saddle, so the barrier is only an estimate, which may be too high or too low. The top is no stationary point: DFT relaxed it with its reacting coordinates held where PET-MAD's path was highest, and with springs on any other bond within the adsorbate that was about to part. ", "reaction_energy_eV": {"rev-vdW-DF2": -0.85, "r²SCAN+rVV10": -0.78, "optB88-vdW": -0.82, "RPBE": -0.94, "range": "0.16 eV, 19% of their mean size (0.07 eV without RPBE)", "signs": "agree"}, "in_rev-vdW-DF2": {"apart": {"Ir(acac)(CO)2*": "Ir to 2 Ir and 1 Si; O to 1 Si (×2); C to 1 Ir and 1 Si", "H*": "H to 1 Ir", "Ir(CO)2*": "Ir to 4 Ir and 2 Si", "Hacac*": "C to 1 Ir; O to 1 Si; C to 1 Si"}, "at_the_top": {"bonds_to_the_slab_Å": {"Ir1–Si(s)": [2.48], "Ir1–Ir(s)": [2.66, 2.99], "O15–Si(s)": [1.72], "C18–Ir(s)": [2.06], "C18–Si(s)": [2.29], "O19–Si(s)": [1.77], "H20–Ir(s)": [1.78]}, "own_bonds_Å": {"C2–C6": 1.51, "C6–O7": 1.27, "C6–C8": 1.43, "C8–C10": 1.37, "C10–C11": 1.49, "C10–O15": 1.33, "Ir1–C16": 1.85, "C16–O17": 1.16, "Ir1–C18": 1.94, "C18–O19": 1.31}, "bader_charge_e": -1.34, "bader_charges_e": {"Ir1": 0.2, "C2": 0.01, "C6": 0.82, "O7": -1.07, "C8": -0.02, "C10": 0.63, "C11": 0.02, "O15": -1.36, "C16": 0.91, "O17": -1.12, "C18": 0.4, "O19": -1.29}, "work_function_eV": {"clean": 4.95, "with_it": 4.56}, "d_band_centre_of_the_bonded_atoms_when_clean_eV": -2.13, "largest_move_of_a_slab_atom_Å": 0.35, "wavenumbers_cm-1": "751i 35i 20 39 43 61 68 76 83 84 124 136 146 178 179 220 248 336 358 358 441 454 482 496 500 510 537 551 623 631 674 728 814 883 914 952 996 1003 1010 1012 1176 1183 1224 1340 1341 1366 1401 1407 1423 1427 1516 1574 1969 2902 2947 2972 3009 3047 3051 3098"}}, "run_times": ["a search for a fragment's poses with the learned potential PET-MAD (115 atoms): 2,144 s on 16 vCPUs (AMD EPYC).", "a search for a step's saddles with the learned potential PET-MAD (116 atoms): 2,550 s on 16 vCPUs (AMD EPYC).", "rev-vdW-DF2 search for a saddle and its ends in our DFT code, with the learned potential PET-MAD choosing the steps, 2 runs (116 atoms): 1,411 to 6,545 s each on 16 vCPUs (AMD EPYC, Intel Xeon).", "rev-vdW-DF2 relaxation of a slab in our DFT code (96 atoms): 55 s on 16 vCPUs (AMD EPYC).", "rev-vdW-DF2 single point on a slab in our DFT code, with a search for lower electronic states, 3 runs (96 to 116 atoms): 26 to 583 s each on 16 vCPUs (AMD EPYC).", "r²SCAN+rVV10 single point on a slab in our DFT code, with a search for lower electronic states, 2 runs (96 to 116 atoms): 161 to 202 s each on 16 vCPUs (AMD EPYC).", "optB88-vdW single point on a slab in our DFT code, with a search for lower electronic states, 2 runs (96 to 116 atoms): 31 to 52 s each on 16 vCPUs (AMD EPYC).", "RPBE single point on a slab in our DFT code, with a search for lower electronic states, 2 runs (96 to 116 atoms): 26 to 38 s each on 16 vCPUs (AMD EPYC).", "searches for saddles and their ends with a learned potential, and not DFT (116 atoms): 21 s on one shared H100.", "rev-vdW-DF2 force constants of an adsorbate by finite differences in our DFT code, 4 runs (116 atoms): 691 to 755 s each on 16 vCPUs (AMD EPYC)."]}